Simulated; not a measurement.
{"formula": "Ti2Co2Cu2GaAl", "space_group": "P-4m2", "property": "relaxed structure and formation energy", "method": {"name": "r²SCAN", "program": "dft", "known_error": "On magnetic metals in our tests, it missed measured formation enthalpies by 0.08 eV per atom and volumes by 2% on average. Its competing phases and elements may have used any of our builds. Put on one zero, their energies agreed within 0.13 meV per atom in nine of ten, but about one magnetic run in fifty ended in another state."}, "notes": ["A learned potential took the relaxation's first steps, and DFT finished it. No distortion of lower symmetry was looked for, except any that an order of spins or orbitals brings, so the crystal may be unstable against one.", "The hull is built from a list of measured and predicted phases of these elements, in the same method. Most of those were relaxed by a learned potential and then loosely by DFT, which in a few left the potential's cell as it was.", "In our tests the cohesive energies of 22 transition metals missed by 0.4 eV per atom on average, and a compound carries its elements' errors in proportion.", "The states at the Fermi level are averaged over about 0.1 eV.", "A label such as Ti1 counts that element's sites, in the structure's order.", "Our list of phases has no other structure of this formula, so none was compared.", "r²SCAN puts the magnetic metals Cr, Fe and Co too low in energy beside many of their compounds, so one that has been made can seem unstable, most of all where that element is among its competing phases. In our tests, the formation energies of CoSb, Co₂P, Zr₂Co, HfCo₂, FeGe, FeSi and Cr₃Si lay about 0.1 to 0.2 eV per atom above measured ones, but those of Pt's alloys with Cr or Fe (CrPt₃, FePt, FePt₃ and Fe₃Pt) lay about as far below.", "r²SCAN can give a metal moments that are too large, or that the real one lacks, and can choose the wrong order."], "structure": {"cell": {"a": 4.183, "c": 5.915}, "sites": [["Ti", "1a", 0, 0, 0], ["Ti", "1c", 0.5, 0.5, 0.5], ["Co", "2g", 0, 0.5, 0.2509], ["Cu", "2g", 0, 0.5, 0.7492], ["Ga", "1b", 0.5, 0.5, 0], ["Al", "1d", 0, 0, 0.5]], "relaxed_in": "r²SCAN", "before_relaxation": {"source": "a calculated one from the Open Quantum Materials Database", "space_group": "P-4m2", "cell": {"a": 4.184, "c": 5.919}, "sites": [["Ti", "1a", 0, 0, 0], ["Ti", "1c", 0.5, 0.5, 0.5], ["Co", "2g", 0, 0.5, 0.2544], ["Cu", "2g", 0, 0.5, 0.7482], ["Ga", "1b", 0.5, 0.5, 0], ["Al", "1d", 0, 0, 0.5]]}}, "values": {"formation_energy_eV_per_atom": -0.376, "energy_above_hull_meV_per_atom": 68, "cohesive_energy_eV_per_atom": 4.51, "band_gap_eV": 0.0, "states_at_fermi_level_per_eV_per_atom": 0.45, "unenhanced_sommerfeld_coefficient_mJ_per_K2_per_mol_of_atoms": 1.05, "density_g_per_cm3": 7.02, "volume_Å3_per_atom": 12.94, "magnetic_order": "antiferromagnetic", "kind_of_order_is_decided_in_this_method": true, "net_moment_μB_per_formula_unit": 0.0, "dimensions_of_bonding": 3, "is_polar": false, "nearest_neighbours_Å": {"Co–Al": 2.56, "Cu–Ga": 2.56, "Ti–Co": 2.56, "Ti–Cu": 2.56}, "neighbours": {"Ti1": "4 Cu at 2.56 Å, 4 Co at 2.56 Å, 2 Al at 2.96 Å and 4 Ga at 2.96 Å", "Ti2": "4 Co at 2.56 Å, 4 Cu at 2.56 Å, 2 Ga at 2.96 Å and 4 Al at 2.96 Å", "Co": "4 Ti at 2.56 Å, 2 Al at 2.56 Å, 2 Ga at 2.56 Å and 6 Cu (1 at 2.95, 4 at 2.96 and 1 at 2.97 Å)", "Cu": "4 Ti at 2.56 Å, 2 Al at 2.56 Å, 2 Ga at 2.56 Å and 6 Co (1 at 2.95, 4 at 2.96 and 1 at 2.97 Å)", "Ga": "4 Cu at 2.56 Å, 4 Co at 2.56 Å and 6 Ti at 2.96 Å", "Al": "4 Co at 2.56 Å, 4 Cu at 2.56 Å and 6 Ti at 2.96 Å"}, "lowest_mixture_of_other_formulas": [{"formula": "Co2TiAl", "space_group": "Fm-3m", "share_of_atoms": 0.5, "formation_energy_eV_per_atom": -0.604, "structure_is_from": "the Materials Project"}, {"formula": "TiCuGa", "space_group": "P6_3/mmc", "share_of_atoms": 0.375, "formation_energy_eV_per_atom": -0.379, "structure_is_by_analogy": true}, {"formula": "Cu", "share_of_atoms": 0.125}], "energy_above_that_mixture_meV_per_atom": 68}, "notes_on_the_results": {"notes": ["The formation energy is relative to ω-Ti (lower in r²SCAN than its usual form), ferromagnetic fcc Co (lower in r²SCAN than its usual form), fcc Cu, α-Ga and fcc Al."]}, "run_times": {"relaxation_and_ground_state": ["The learned potential PET-OMat, first guess at the structure, which DFT may not use (8 atoms): 6 s on 4 vCPUs (Intel Xeon).", "r²SCAN single point, 10 runs: from 13 s (8 atoms, 294 k-points, light settings) to 75 s (16 atoms, 144 k-points, spin-polarised, light settings) on 4 vCPUs (Intel Xeon), summing to 6.2 min.", "r²SCAN single point, 6 runs (spin-polarised): from 9 s (16 atoms, 147 k-points, light settings) to 74 s (16 atoms, 432 k-points) on 16 vCPUs, summing to 3.9 min.", "r²SCAN relaxation, 3 runs (spin-polarised): from 15 s (8 atoms, 392 k-points, 5 steps) to 1.9 min (32 atoms, 5×5×5 k-mesh, 4 steps) on 16 vCPUs (Intel Xeon), summing to 2.9 min.", "r²SCAN single point with band energies (32 atoms, 6×6×6 k-mesh, bands at 59 k-points, spin-polarised): 2.7 min on 16 vCPUs (Intel Xeon).", "Together these used 3.0 vCPU-hours."]}}